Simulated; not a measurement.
{"material": "amorphous SiO₂/largely crystalline HfO₂ with an oxide layer of 75% Mg and 25% Ba", "family": "dipole layers between amorphous silica and largely crystalline hafnia", "design": {"dopant": "Mg", "codopant": "Ba", "share": 25}, "added_cations_1e14_per_cm2": {"Ba": 1.81, "Mg": 5.44}, "method": "Learned potentials made this structure. NEP89 quenched the two films, and PET-MAD relaxed them, and then, with every mass set to 25 u, melted the middle of the stack at 5000 K, held it at 3200 K for 4.5 ps, cooled it to 1400 K in 9 ps and then to 100 K, and relaxed it. r²SCAN at 500 eV (PAW, Γ point, dipole correction) then relaxed it for up to 12 steps, towards 0.12 eV/Å. Atoms tagged 0 stayed where the potentials put them, and those tagged 2 moved as one body. The undoped stacks' and crystalline oxides' values were calculated beforehand in the DFT code, with the same PAW files. A threshold shift is the vacuum step of a blank, which is the same stack with a layer of HfO₂, less this stack's.", "check_against_measurements": "This method missed its check: for six elements, differences between mean shifts were 0.32 V off, where 0.25 was allowed and predicting no change gives 0.44. That supports a large change's direction, and not its size. The other quantities are unchecked. No measured shift was compared for Ba.", "limits": "There is no silicon channel, gate metal or fixed charge, and the layer was put at the interface by hand. The potentials have no explicit long-range electrostatics. PET-MAD's energies favour large dipoles more than r²SCAN's do, so it probably exaggerates differences between layers. The slab's free faces can set its gap. The melt's height is fixed by an assumed volume for each oxide, which the added thickness mostly repeats.", "note": "This is one small glass. Its step scatters from glass to glass by 0.6 to 1.2 V, depending on the layer, so only the mean of many is a prediction. A state's shares are as the DFT code divides it among the atoms, and another division would give other shares.", "zero_of_the_shifts": "The blank only adds HfO₂ to HfO₂, which should shift nothing, yet its vacuum step lies 0.26 ± 0.05 V from that of the stack with no layer, for an unknown cause. So the zero of these shifts is unsure by about that much, and those from the blank were mostly more negative than the measured ones.", "threshold_shift_of_all_cells_V": {"mean": -0.705, "standard_error": 0.079, "cells": 128, "mean_from_the_stack_with_no_layer": -0.441}, "r2SCAN": {"vacuum_step_hafnia_less_silica_eV": -1.33, "slab_gap_eV": 4.033, "highest_filled_state_shares": {"O": 0.94, "Si": 0.04, "Hf": 0.0, "Mg": 0.02, "Ba": 0.0}, "lowest_empty_state_shares": {"O": 0.4, "Si": 0.01, "Hf": 0.6, "Mg": 0.0, "Ba": 0.0}, "threshold_shift_V": -0.214, "largest_force_left_eV_per_angstrom": 0.065, "dopants": {"Ba": {"effective_coordination_number": 5.38, "oxygen_bond_angstrom": 2.813, "share_of_its_oxygens_on_Si": 0.85, "share_of_its_oxygens_on_Hf": 0.23}, "Mg": {"effective_coordination_number": 3.94, "oxygen_bond_angstrom": 2.012, "share_of_its_oxygens_on_Si": 0.85, "share_of_its_oxygens_on_Hf": 0.3}}, "Si_O_Si_bridges": 37, "oxygens_on_one_Si": 22, "O_O_bonds": 0}, "structure_from_the_learned_potentials": {"cell_angstrom": [10.5, 10.5, 29.0], "elements": "O Si Si Si O O O Si O O O O O O O Si O O Si Si O O Si O O Si O O Si O Si O Si O Si O O O Si O O O O O Si Si O O O Si O O O O Si O O Si O O O O O Si O Si O Si Si Si O O O O O Hf O Hf O O Hf Hf Hf Hf Hf O O O Hf O O O O Hf O Hf O O O O O O O O O O O O O Hf O Hf Hf O Hf Hf O O O O Hf Hf O O O Hf O O Hf O Hf Hf Hf O O O Hf O O O O Hf O O Mg O O O Ba Ba Mg O Mg O O O Mg Mg O Mg", "tags": "1110101001101010110001001000111010000111111011110110101010000101001110101111211111112121212222212212122212221221222111112111222111222211221221211111111111111111", "positions_angstrom": [[9.395, 8.909, 12.833], [6.422, 9.456, 10.701], [1.742, 0.839, 18.403], [6.634, 8.382, 7.695], [4.78, 2.911, 15.956], [3.826, 2.789, 9.01], [6.329, 8.094, 11.521], [9.465, 2.589, 8.463], [0.504, 2.255, 7.999], [1.521, 5.411, 12.546], [0.865, 7.597, 10.894], [0.215, 10.23, 7.957], [4.046, 6.675, 12.698], [9.564, 5.928, 6.276], [5.124, 10.405, 10.932], [0.152, 10.073, 6.321], [0.513, 3.066, 11.918], [6.206, 2.22, 11.631], [8.408, 1.641, 6.026], [4.251, 2.934, 7.47], [5.741, 6.997, 7.697], [4.761, 0.858, 13.443], [5.97, 5.375, 7.618], [7.142, 5.053, 6.554], [6.539, 5.524, 11.896], [5.689, 0.572, 6.288], [8.088, 7.968, 7.152], [10.138, 7.206, 8.586], [10.416, 1.823, 11.064], [9.76, 8.137, 15.279], [4.986, 5.394, 12.494], [8.391, 1.663, 7.661], [3.494, 3.321, 10.498], [6.766, 9.087, 9.137], [2.854, 0.858, 6.334], [1.548, 0.157, 5.662], [4.211, 0.313, 5.618], [1.051, 1.018, 10.196], [10.155, 6.867, 10.179], [9.599, 5.968, 13.838], [4.499, 4.416, 11.182], [7.737, 0.122, 13.795], [2.119, 4.1, 10.284], [4.683, 4.481, 7.171], [8.623, 0.628, 15.119], [10.462, 9.039, 14.143], [8.766, 5.818, 16.301], [9.268, 2.369, 10.052], [3.076, 2.492, 6.409], [4.317, 4.339, 15.28], [10.318, 5.219, 10.438], [6.43, 4.784, 9.054], [8.622, 7.067, 10.669], [9.149, 4.119, 8.066], [8.831, 6.813, 15.009], [2.651, 0.53, 7.944], [1.464, 8.766, 13.702], [9.586, 7.378, 7.053], [9.504, 0.503, 5.628], [8.792, 3.213, 5.627], [6.974, 1.133, 5.438], [3.523, 2.02, 11.478], [6.045, 9.573, 6.782], [4.971, 1.253, 11.891], [5.433, 1.809, 7.325], [8.686, 4.574, 6.573], [7.753, 10.279, 11.137], [8.635, 10.295, 12.448], [0.959, 4.543, 11.312], [1.196, 0.878, 8.578], [2.784, 4.144, 14.785], [10.424, 8.464, 6.155], [10.182, 0.13, 14.707], [10.422, 5.525, 18.575], [9.417, 3.078, 17.655], [8.411, 6.382, 18.305], [10.14, 1.182, 21.747], [3.164, 3.668, 19.471], [8.408, 7.766, 19.91], [8.404, 2.426, 19.916], [4.745, 1.236, 17.612], [9.981, 3.808, 19.456], [10.24, 9.283, 19.415], [6.673, 8.974, 19.43], [6.64, 4.961, 23.136], [1.286, 2.871, 19.921], [4.891, 8.913, 23.5], [10.144, 7.999, 17.965], [4.892, 7.545, 22.03], [4.817, 2.455, 19.811], [3.136, 3.711, 21.55], [6.64, 6.429, 21.741], [10.143, 3.71, 21.553], [10.14, 4.96, 23.139], [3.138, 1.182, 21.745], [8.487, 1.323, 18.019], [4.887, 3.664, 23.5], [1.393, 8.91, 23.502], [0.178, 3.452, 14.975], [10.139, 6.43, 21.746], [1.297, 6.363, 15.982], [1.392, 3.663, 23.512], [1.389, 0.853, 23.562], [8.39, 0.856, 23.561], [1.674, 10.466, 19.806], [8.386, 6.108, 23.559], [6.647, 3.709, 21.553], [4.891, 0.854, 23.554], [6.612, 2.117, 17.992], [4.89, 2.295, 22.029], [6.647, 8.958, 21.547], [1.408, 6.737, 17.879], [1.389, 7.545, 22.027], [1.389, 6.106, 23.56], [8.391, 7.547, 22.028], [4.911, 6.278, 18.098], [8.349, 10.227, 19.295], [2.712, 5.239, 18.384], [5.097, 10.218, 18.99], [4.915, 7.776, 19.906], [10.14, 10.207, 23.133], [3.278, 9.049, 19.335], [2.727, 2.159, 18.037], [5.163, 4.491, 13.854], [3.142, 6.43, 21.745], [6.642, 10.21, 23.132], [10.142, 8.959, 21.546], [0.14, 0.644, 18.08], [6.604, 3.744, 19.383], [1.479, 7.893, 19.808], [1.389, 2.298, 22.036], [8.392, 2.299, 22.034], [3.139, 10.206, 23.132], [8.395, 3.664, 23.511], [7.412, 7.281, 14.399], [8.278, 10.474, 16.535], [3.139, 4.959, 23.137], [6.644, 1.181, 21.742], [3.332, 7.709, 17.831], [4.892, 6.107, 23.562], [8.393, 8.913, 23.503], [0.985, 5.117, 14.525], [3.139, 8.958, 21.545], [4.896, 4.933, 19.596], [6.802, 6.594, 10.22], [6.717, 5.133, 17.905], [5.339, 0.283, 16.085], [6.632, 7.657, 17.92], [5.244, 8.601, 14.619], [2.024, 1.653, 14.278], [6.504, 3.828, 10.749], [4.568, 5.651, 16.203], [2.113, 7.375, 12.321], [9.797, 0.894, 12.201], [8.292, 4.978, 19.772], [8.053, 2.155, 15.24], [7.969, 7.034, 12.518], [5.959, 1.704, 14.802], [2.813, 10.333, 17.637], [9.005, 3.778, 15.874]]}, "structure_after_r2SCAN": {"cell_angstrom": [10.5, 10.5, 29.0], "elements": "O Si Si Si O O O Si O O O O O O O Si O O Si Si O O Si O O Si O O Si O Si O Si O Si O O O Si O O O O O Si Si O O O Si O O O O Si O O Si O O O O O Si O Si O Si Si Si O O O O O Hf O Hf O O Hf Hf Hf Hf Hf O O O Hf O O O O Hf O Hf O O O O O O O O O O O O O Hf O Hf Hf O Hf Hf O O O O Hf Hf O O O Hf O O Hf O Hf Hf Hf O O O Hf O O O O Hf O O Mg O O O Ba Ba Mg O Mg O O O Mg Mg O Mg", "tags": "1110101001101010110001001000111010000111111011110110101010000101001110101111211111112121212222212212122212221221222111112111222111222211221221211111111111111111", "positions_angstrom": [[9.454, 8.673, 12.846], [6.454, 9.375, 10.709], [1.581, 0.208, 18.492], [6.634, 8.382, 7.695], [4.635, 2.623, 15.871], [3.826, 2.789, 9.01], [6.309, 8.007, 11.52], [9.465, 2.589, 8.463], [0.504, 2.255, 7.999], [1.452, 5.292, 12.568], [0.868, 7.491, 10.903], [0.215, 10.23, 7.957], [4.046, 6.539, 12.694], [9.564, 5.928, 6.276], [5.17, 10.329, 10.942], [0.152, 10.073, 6.321], [0.415, 2.989, 11.949], [6.234, 2.138, 11.602], [8.408, 1.641, 6.026], [4.251, 2.934, 7.47], [5.741, 6.997, 7.697], [4.809, 0.711, 13.434], [5.97, 5.375, 7.618], [7.142, 5.053, 6.554], [6.543, 5.409, 11.914], [5.689, 0.572, 6.288], [8.088, 7.968, 7.152], [10.138, 7.206, 8.586], [10.387, 1.722, 11.083], [9.752, 7.8, 15.304], [4.987, 5.252, 12.497], [8.391, 1.663, 7.661], [3.496, 3.218, 10.522], [6.766, 9.087, 9.137], [2.854, 0.858, 6.334], [1.548, 0.157, 5.662], [4.211, 0.313, 5.618], [1.055, 0.981, 10.197], [10.16, 6.784, 10.163], [9.517, 5.668, 13.835], [4.504, 4.321, 11.174], [7.743, -0.186, 13.736], [2.1, 3.958, 10.342], [4.683, 4.481, 7.171], [8.542, 0.297, 15.103], [10.445, 8.763, 14.211], [8.658, 5.444, 16.307], [9.264, 2.293, 10.047], [3.076, 2.492, 6.409], [4.23, 4.047, 15.209], [10.339, 5.132, 10.382], [6.43, 4.784, 9.054], [8.626, 6.934, 10.682], [9.149, 4.119, 8.066], [8.782, 6.492, 15.053], [2.651, 0.53, 7.944], [1.463, 8.535, 13.795], [9.586, 7.378, 7.053], [9.504, 0.503, 5.628], [8.792, 3.213, 5.627], [6.974, 1.133, 5.438], [3.56, 1.909, 11.483], [6.045, 9.573, 6.782], [5.016, 1.168, 11.9], [5.433, 1.809, 7.325], [8.686, 4.574, 6.573], [7.842, 10.108, 11.116], [8.717, 10.066, 12.429], [0.92, 4.435, 11.317], [1.196, 0.878, 8.578], [2.715, 3.873, 14.642], [10.424, 8.464, 6.155], [10.126, -0.159, 14.769], [10.234, 4.916, 18.601], [9.292, 2.483, 17.707], [8.3, 5.804, 18.362], [9.988, 0.559, 21.817], [2.997, 3.055, 19.529], [8.268, 7.162, 19.987], [8.265, 1.82, 19.973], [4.579, 0.602, 17.787], [9.832, 3.204, 19.52], [10.083, 8.676, 19.491], [6.544, 8.366, 19.525], [6.488, 4.338, 23.205], [1.129, 2.225, 19.987], [4.739, 8.29, 23.57], [9.976, 7.409, 18.04], [4.74, 6.922, 22.1], [4.669, 1.838, 19.871], [2.984, 3.087, 21.62], [6.488, 5.806, 21.811], [9.991, 3.087, 21.623], [9.988, 4.336, 23.208], [2.986, 0.558, 21.814], [8.34, 0.74, 18.064], [4.735, 3.041, 23.57], [1.241, 8.286, 23.571], [0.115, 3.102, 15.022], [9.987, 5.806, 21.815], [1.159, 5.91, 16.031], [1.24, 3.04, 23.582], [1.237, 0.229, 23.632], [8.238, 0.233, 23.631], [1.503, 9.85, 19.904], [8.234, 5.484, 23.629], [6.495, 3.085, 21.622], [4.739, 0.231, 23.624], [6.455, 1.534, 18.04], [4.738, 1.672, 22.099], [6.495, 8.335, 21.616], [1.259, 6.126, 17.951], [1.237, 6.921, 22.097], [1.237, 5.483, 23.629], [8.239, 6.923, 22.097], [4.852, 5.746, 18.116], [8.183, 9.618, 19.3], [2.421, 4.554, 18.444], [4.965, 9.583, 19.064], [4.789, 7.163, 19.987], [9.988, 9.583, 23.203], [3.114, 8.41, 19.437], [2.59, 1.518, 18.103], [5.124, 4.34, 13.844], [2.99, 5.807, 21.815], [6.49, 9.587, 23.201], [9.99, 8.336, 21.616], [-0.016, 0.026, 18.151], [6.464, 3.159, 19.422], [1.305, 7.273, 19.884], [1.237, 1.674, 22.106], [8.24, 1.676, 22.104], [2.987, 9.583, 23.201], [8.243, 3.041, 23.581], [7.4, 7.019, 14.414], [8.111, 10.058, 16.457], [2.987, 4.336, 23.206], [6.492, 0.558, 21.812], [3.168, 7.055, 17.982], [4.74, 5.483, 23.632], [8.241, 8.29, 23.573], [0.883, 4.768, 14.505], [2.987, 8.335, 21.614], [4.733, 4.315, 19.548], [6.783, 6.523, 10.249], [6.629, 4.534, 17.927], [5.087, -0.092, 16.106], [6.516, 7.079, 18.002], [5.292, 8.439, 14.292], [2.087, 1.35, 14.397], [6.524, 3.745, 10.72], [4.431, 5.285, 16.233], [2.081, 7.207, 12.36], [9.849, 0.71, 12.202], [8.144, 4.373, 19.839], [7.949, 1.804, 15.259], [8.07, 6.737, 12.558], [5.857, 1.402, 14.972], [2.669, 9.682, 17.773], [8.954, 3.356, 15.962]]}, "run_times": ["melt and quench of 2 cells with the learned potential PET-MAD, 64 runs (160 atoms): 1,922 to 4,741 s each on 4 vCPUs (AMD EPYC, Intel Xeon).", "r²SCAN relaxation, 128 runs (160 atoms): 96 to 1,049 s each on 16 vCPUs (AMD EPYC, Intel Xeon).", "HSE06 single point, 4 runs (160 atoms): 416 to 700 s each on 16 vCPUs (AMD EPYC, Intel Xeon)."]}